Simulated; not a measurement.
{"formula": "NiSn", "space_group": "P6/mmm", "property": "orbital make-up of the electronic states", "method": {"name": "r²SCAN, with Löwdin's projections of the states", "program": "our DFT code", "known_error": "In our tests on 61 crystals, our DFT code and VASP agreed within 0.05 eV on a centre and 1 point on a share nine times in ten, but another choice of orbitals often changes a share by 10 to 60% of itself, and typically moves a centre by 0.1 eV, or by 0.3 for an early metal's d and 0.7 for a metal's p."}, "notes": ["Our DFT code projects the states on free atoms' orbitals, made orthogonal by Löwdin's method, and our own script averages over energy, so counts and shares are approximate.", "A shell's centre is the mean energy of the middle 80% of its filled states, over all its element's atoms, and its marks are the means around their 10% and 90% points. Its count includes its share of the bonds, so a formally empty shell has one too.", "Energies are from the Fermi level, and states are counted down to −12 eV, or −17 for Sn 5s and Sn 5p. A shell may have gaps between its marks, so its centre is a mean and needn't be a level. Weight in a distant band can pull a mark far out, and the centre too.", "Densities of states are of both spins, and are converged to about 5%, except beside narrow peaks and in dips. Those at the Fermi level are averaged over about 0.1 eV, so beside a steep edge they take in its tail.", "The rest of the states lies in shells that aren't named, such as most elements' outer s, or in no orbital, as between the atoms. Most metals' empty p shells aren't projected on, so their neighbours' counts and shares take in part of that weight.", "These states are calculated without spin–orbit coupling, which would split Sn 5p."], "values": {"filled_shells": {"Ni 3d": {"electrons_per_atom": 8.9, "centre_eV": -2.24, "lower_mark_eV": -3.8, "upper_mark_eV": -1.1}, "Sn 5s": {"electrons_per_atom": 1.5, "centre_eV": -8.1, "lower_mark_eV": -10.7, "upper_mark_eV": -3.7}, "Sn 5p": {"electrons_per_atom": 2.8, "centre_eV": -4.01, "lower_mark_eV": -8.2, "upper_mark_eV": -1.1}}, "states_at_the_fermi_level_per_eV_per_atom": 0.61, "mean_states_per_eV_per_atom_in_ranges_from_the_fermi_level": {"−1.5 to 0 eV": 0.87, "−0.3 to 0 eV": 0.54, "0 to 0.3 eV": 0.61, "0 to 1.5 eV": 0.43}, "shares_at_the_fermi_level_percent": {"Ni 3d": 50, "Sn 5p": 37, "Sn 5s": 9, "the rest": 4}, "states_at_the_fermi_level_per_eV_per_atom_of_its_element": {"Ni 3d": 0.61, "Sn 5s": 0.11, "Sn 5p": 0.46}}, "structure": {"cell": {"a": 5.256, "c": 4.274}, "sites": [["Ni", "3f", 0.5, 0, 0], ["Sn", "1a", 0, 0, 0], ["Sn", "2d", "1/3", "2/3", 0.5]], "relaxed_in": "r²SCAN", "starting_structure": "a calculated one from the Alexandria database"}, "ground_state": {"method": "r²SCAN", "program": "our DFT code", "energy_above_hull_meV_per_atom": 38, "magnetic_order": "none"}, "notes_on_the_results": {"notes": ["Within 1.5 eV of the Fermi level the density of states, per eV and atom and averaged over about 0.1 eV, is highest (3.20) at the lower end of that range. Within 1.5 eV of the Fermi level it is lowest (0.33) at the upper end of that range.", "The remaining notes are on the crystal's structure and ground state.", "The crystal lies 38 meV per atom above another structure of this formula, in space group P6_3/mmc."]}, "run_times": {"this_property": ["Our DFT code, r²SCAN single point with density of states (6 atoms, 8×8×8 k-mesh, 15×15×15 k-mesh for the density of states): 45 s on 4 vCPUs (Intel Xeon)."]}}